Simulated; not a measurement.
{"film": "amorphous InGaZnO₄", "defect": "one H in an oxygen vacancy", "method": "Plane-wave PAW DFT in VASP 6.6.1, with the potentials In_d, Ga_d_GW, Zn, O and H, at 450 eV, in a periodic amorphous cell of about 72 metal atoms, made self-consistent at the one k-point (¼, ¼, ¼). Each run begins with a rough one in PBEsol, which in a charged cell gives a BRMIX warning, as it starts from neutral atoms. Every run is a single point at a structure that r²SCAN relaxed in our DFT code, in a cell that a learned potential had quenched. A defect's structure is a minimum from a search about one site. It needn't be the lowest there, nor its charge the stable one. The cell has one defect for about 100 O, and a uniform background cancels any charge. Its O are matched to the perfect film's by the least movement, which also names any vacant site, and a distance from the defect is from the nearest of that site and its H. r²SCAN and LAK are meta-GGAs, and HSE06 is a screened hybrid. A hyperfine coupling, as ESR or ENDOR sees it, is between the cell's one unpaired electron and a nucleus, with the atoms at rest, scalar relativity and no spin–orbit coupling. It has an isotropic (Fermi contact) part and a dipolar one, and its principal values include both. The core's polarisation is included for O, and left out for the metals. The nuclear g-factors are 5.586 for ¹H, −0.758 for ¹⁷O, 1.231 for ¹¹⁵In, 1.344 for ⁶⁹Ga and 0.350 for ⁶⁷Zn, from PySCF's table. An atom's spin is that within its own sphere, so the atoms' spins add up to less than one, and H's small sphere holds only about 37% of a neutral H atom's. The spread is the share of the atoms over which the spin lies, by the participation ratio of their spins' sizes. The pattern's standard deviation is that in field of all the ESR lines together, resolved splittings included, from the couplings of all the cell's In, Ga and H, taken as those isotopes, over all directions, at a g of 2 and in a much greater field. It isn't one line's width, and where one nucleus gives most of it, ESR may see separate lines. In, Ga and Zn count as bonded to O within 2.65, 2.35 and 2.5 Å, and to H within 2.45, 2.2 and 2.25, and H to O within 1.3.", "film's_making": "The film is modelled by 8 cubic, periodic and stoichiometric cells of 168 atoms, with no surface and no hydrogen of their own. A learned potential cooled each from a melt, at 10 K/ps from 1,900 to 700 K, at no pressure. r²SCAN relaxed the cells to zero pressure, though a cube keeps a shear stress of about 1 GPa, and aged them: it put a vacancy (neutral, and +2) or a proton at each O, or a hydride beside each metal atom, relaxed, undid that and relaxed again, and kept any form that was over 0.04 eV lower with no O–O or metal–metal bond. A wider search can still find lower ones. A sputtered or ALD film isn't made so, and its structure may differ.", "known_errors": "Such a form is almost never the stable one, and many sites have none. Of about 2,100, 99% lay over the mean of the two neighbouring charges in HSE06, and a neutral H atom by 1.7 to 3.2 eV. In eight small radicals in r²SCAN, each element's largest principal values were on average within 3% of those of PySCF with all electrons. In another, whose spin lies in a p orbital of O, r²SCAN's isotropic part there was 50% too large, and HSE06's 4%. At a Zn with spin in its d shell, the core's term that is left out can exceed the isotropic coupling. In six defects' cells in r²SCAN, four k-points moved the largest isotropic coupling by at most 3%, though in three the gap closed, so a larger cell, which wasn't tried, might not hold the electron so. LAK's and HSE06's values are at r²SCAN's structure, and would differ at their own. No second code has repeated a film.", "lab_check": "Against the largest principal values at ten nuclei, of interstitial Zn in ZnSe, H in CaF₂, muonium in MgO and the radicals ZnH, GaO and InO, HSE06's median miss was 5%, with eight within 30%, which passes our bars of 15% and three quarters. r²SCAN's was 5%, and LAK's 6%. But the only Ga and In among them, in GaO and InO, were 46 and 68% too small in HSE06, 30 and 44% in r²SCAN, and 10 and 12% in LAK. We found no measured coupling of a vacancy, or in a film.", "series": "Hyperfine couplings: single H atoms in oxygen vacancies in amorphous InGaZnO₄", "cell": {"name": "cell 7, site 105", "atoms_with_no_defect": "In24 Ga24 Zn24 O96", "side_Å": 12.85, "film's_density_g/cm³": 5.84}, "charge": "0", "hydrogen_is": "H on metal", "metals_about_the_vacant_site_in_the_perfect_film": "In2Zn", "atoms_within_4_Å_of_the_defect_or_described_below,_by_their_numbers_in_this_cell,_xyz_in_Å": "the vacant site: -0.06 -0.88 1.09; H 167: 0.00 0.00 0.00; Ga 29: 0.78 0.43 -1.49; Zn 48: -1.74 0.28 0.33; In 20: -0.86 -2.50 1.84; In 5: 0.91 0.29 2.37; O 149: -2.02 -1.90 0.11; O 84: -0.44 -0.78 -2.28; O 120: -0.80 1.40 1.88; O 101: 0.57 -2.98 -0.25; O 162: 2.01 1.36 0.87; O 132: 2.32 -0.55 -1.11; Ga 28: -0.82 -2.29 -1.28; O 143: 0.58 2.28 -1.43; O 124: -2.18 1.04 -1.36; Zn 57: 0.11 2.75 0.59; O 163: 2.02 -1.16 3.43; Zn 52: 2.49 -2.33 -0.13; O 78: -2.34 -1.86 3.34; O 119: 0.45 -3.80 2.85; Ga 25: 3.52 0.47 0.14; O 109: -3.40 0.33 1.30; Ga 24: -2.07 0.20 -3.03; O 157: 1.68 0.45 -3.48; O 73: 3.83 -1.10 1.08; O 138: -1.53 3.62 0.00; In 19: -1.73 2.99 -1.99; Zn 53: 1.37 -2.80 4.29; In 6: 2.93 0.21 4.83", "about_this_form": ["In r²SCAN this form's highest filled level lies over the conduction edge or within 0.3 eV of it, so in a larger cell the band may take its electrons."], "electrons": "one more than O²⁻, OH⁻, H⁻ and H₂ need", "spin's_spread": {"r²SCAN": 0.059, "LAK": 0.056, "HSE06": 0.051}, "atom_with_the_most_spin_in_its_sphere": {"r²SCAN": "In 20", "LAK": "In 20", "HSE06": "In 20"}, "nuclei,_which_are_any_H_and_the_atoms_with_the_most_spin_or_contact_density": [{"nucleus": "¹H of atom 167", "neighbours_(and_how_many_O_each_metal_has)": "Ga at 1.74 Å (4 O), Zn at 1.79 Å (4 O); nearest O at 2.45 and 2.48 Å", "spin_in_s,_p_and_d": {"r²SCAN": "0.021 0.001 0.000", "LAK": "0.019 0.001 0.000", "HSE06": "0.018 0.001 0.000"}, "isotropic_coupling_MHz": {"r²SCAN": 82.9, "LAK": 73.2, "HSE06": 68.3}, "principal_values_MHz": {"r²SCAN": [79.6, 80.1, 89.1], "LAK": [69.6, 70.3, 79.8], "HSE06": [64.6, 65.0, 75.4]}}, {"nucleus": "¹¹⁵In of atom 20", "neighbours": "O at 2.10, 2.17, 2.21, 2.30 and 2.57 Å; nearest metal Zn at 3.05 Å", "from_the_defect_Å": 1.95, "in_the_perfect_film": "O at 2.06, 2.10, 2.15, 2.20 and 2.26 Å; nearest metal Zn at 3.02 Å", "moved_from_there_Å": 0.18, "spin_in_s,_p_and_d": {"r²SCAN": "0.082 0.054 0.010", "LAK": "0.087 0.061 0.009", "HSE06": "0.095 0.056 0.011"}, "isotropic_coupling_MHz": {"r²SCAN": 2542, "LAK": 2526, "HSE06": 2696}, "principal_values_MHz": {"r²SCAN": [2477, 2482, 2667], "LAK": [2453, 2458, 2666], "HSE06": [2626, 2630, 2833]}}, {"nucleus": "¹¹⁵In of atom 5", "neighbours": "O at 2.09, 2.12, 2.14 and 2.20 Å; nearest metal Zn at 3.14 Å", "from_the_defect_Å": 1.98, "in_the_perfect_film": "O at 2.06, 2.12, 2.14, 2.14 and 2.17 Å; nearest metal Zn at 3.09 Å", "moved_from_there_Å": 0.13, "spin_in_s,_p_and_d": {"r²SCAN": "0.045 0.031 0.012", "LAK": "0.046 0.035 0.011", "HSE06": "0.051 0.032 0.013"}, "isotropic_coupling_MHz": {"r²SCAN": 1386, "LAK": 1339, "HSE06": 1432}, "principal_values_MHz": {"r²SCAN": [1344, 1351, 1462], "LAK": [1293, 1298, 1425], "HSE06": [1387, 1393, 1515]}}, {"nucleus": "¹⁷O of atom 163", "neighbours_(and_how_many_O_each_metal_has)": "Zn at 1.96 Å (5 O), In at 2.12 Å (4 O), In at 2.16 Å (5 O), In at 2.36 Å (7 O)", "from_the_defect_Å": 3.14, "in_the_perfect_film": "Zn at 1.94 Å (4 O), In at 2.14 Å (5 O), In at 2.14 Å (5 O), In at 2.34 Å (7 O)", "moved_from_there_Å": 0.07, "spin_in_s,_p_and_d": {"r²SCAN": "0.008 0.060 0.000", "LAK": "0.009 0.066 0.000", "HSE06": "0.009 0.059 0.000"}, "isotropic_coupling_MHz": {"r²SCAN": -77, "LAK": -79, "HSE06": -79}, "principal_values_MHz": {"r²SCAN": [-65, -65, -100], "LAK": [-67, -67, -103], "HSE06": [-67, -67, -103]}}, {"nucleus": "¹⁷O of atom 120", "neighbours_(and_how_many_O_each_metal_has)": "Zn at 2.07 Å (5 O), In at 2.09 Å (4 O), In at 2.12 Å (5 O), Zn at 2.13 Å (4 O)", "from_the_defect_Å": 2.48, "in_the_perfect_film": "Zn at 2.00 Å (5 O), In at 2.10 Å (6 O), In at 2.12 Å (5 O), Zn at 2.18 Å (5 O)", "moved_from_there_Å": 0.19, "spin_in_s,_p_and_d": {"r²SCAN": "0.003 0.052 0.000", "LAK": "0.004 0.055 0.000", "HSE06": "0.004 0.053 0.000"}, "isotropic_coupling_MHz": {"r²SCAN": -27.9, "LAK": -31.7, "HSE06": -29.0}, "principal_values_MHz": {"r²SCAN": [-17.7, -18.3, -47.7], "LAK": [-21.5, -22.0, -51.5], "HSE06": [-18.4, -18.5, -50.1]}}, {"nucleus": "⁶⁹Ga of atom 29", "neighbours": "O at 1.86, 1.86, 1.89 and 2.19 Å; H at 1.74 Å; nearest metal Zn at 3.03 Å", "from_the_defect_Å": 1.74, "in_the_perfect_film": "O at 1.83, 1.83, 1.86 and 1.93 Å; nearest metal Zn at 2.88 Å", "moved_from_there_Å": 0.34, "spin_in_s,_p_and_d": {"r²SCAN": "0.004 0.010 0.004", "LAK": "0.004 0.010 0.004", "HSE06": "0.004 0.010 0.004"}, "isotropic_coupling_MHz": {"r²SCAN": 66.2, "LAK": 65.1, "HSE06": 67.1}, "principal_values_MHz": {"r²SCAN": [58.0, 58.4, 82.3], "LAK": [57.1, 57.5, 80.8], "HSE06": [59.4, 59.9, 82.1]}}, {"nucleus": "¹¹⁵In of atom 6", "neighbours": "O at 2.07, 2.12, 2.13, 2.16 and 2.18 Å; nearest metal Zn at 3.19 Å", "from_the_defect_Å": 4.91, "in_the_perfect_film": "O at 2.07, 2.11, 2.12, 2.14 and 2.18 Å; nearest metal Zn at 3.18 Å", "moved_from_there_Å": 0.04, "spin_in_s,_p_and_d": {"r²SCAN": "0.002 0.001 0.000", "LAK": "0.002 0.001 0.000", "HSE06": "0.002 0.001 0.000"}, "isotropic_coupling_MHz": {"r²SCAN": 66.2, "LAK": 49.2, "HSE06": 48.7}, "principal_values_MHz": {"r²SCAN": [64.2, 64.6, 69.8], "LAK": [47.0, 47.5, 53.0], "HSE06": [46.7, 47.1, 52.5]}}], "ESR_pattern's_standard_deviation_mT": {"whole": {"r²SCAN": 297.5, "LAK": 293.7, "HSE06": 313.5}, "without_the_nucleus_that_adds_most": {"r²SCAN": 142.7, "LAK": 137.7, "HSE06": 147.3}}, "run_times": ["r²SCAN single point with spin, and hyperfine couplings, in VASP (168 atoms): 2,146 s on 16 vCPUs (AMD EPYC).", "LAK single point with spin, and hyperfine couplings, in VASP (168 atoms): 3,667 s on 16 vCPUs (AMD EPYC).", "HSE06 single point with spin, and hyperfine couplings, in VASP (168 atoms): 4,636 s on 32 vCPUs (AMD EPYC)."]}